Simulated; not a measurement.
{"formula": "Ir8Pd", "space_group": "I4/mmm", "property": "optical response and colour of a metal", "method": {"name": "r²SCAN", "program": "dft", "known_error": "In our tests on 21 metals, its reflectance near 633 nm missed the measured one by 4 percentage points in the median, but by 19 to 28 in copper, TiN and AuAl₂, and in an earlier test by 38 in VN."}, "notes": ["The spectrum is that of independent particles, without local fields or spin–orbit coupling. The free electrons' damping isn't calculated, but taken as 0.1 eV. The transitions between bands are smeared by 0.1 eV, and their lifetimes, which would smooth peaks and dips, are left out.", "A reflectance is a flat surface's at normal incidence, and the colour is that of its mirror reflection in daylight. They and ε are means over polarisations. The film is free-standing and has that mean ε, and the sunlight is AM1.5G. The sphere is far smaller than the wavelength, and a value for a range is a mean over photon energy.", "The lowest plasmon is taken as the first energy at which ε₁ rises through zero with an ε₂ under 2, or under 5 if that zero is sharp."], "values": {"unscreened_plasma_energy_of_free_electrons_eV": 6.84, "least_unscreened_plasma_energy_over_polarisations_eV": 6.73, "polarisation_of_plasmon_and_onset": "none, as they are those of the mean ε", "lowest_plasmon_eV": null, "interband_onset_eV": null, "reflectance_percent": {"450 nm": 75, "550 nm": 75, "633 nm": 77, "650 nm": 77}, "permittivity_at_633_nm": {"ε1": -28, "ε2": 37}, "interband_ε2": {"0.5 eV": 251, "0.75 eV": 111, "1 eV": 66, "1.25 eV": 52, "1.5 eV": 46, "2 eV": 35, "3 eV": 17, "5 eV": 5.8}, "plasmonic_quality_−ε1/ε2_at_633_nm": 0.75, "colour_CIELAB": {"L*": 90, "a*": 1, "b*": 1, "C*": 1}, "sunlight_absorbed_by_an_opaque_piece_percent": 20, "daylight_through_a_10_nm_film_percent": 9, "width_of_hyperbolic_range_eV": 0.0, "absorption_of_a_small_sphere_in_water_um2_per_um3": {"400 to 700 nm": 6.9, "700 to 1350 nm": 1.8}, "mean_interband_ε2_from_800_to_2500_nm": 88}, "structure": {"cell": {"a": 8.172, "c": 3.846}, "sites": [["Pd", "2a", 0, 0, 0], ["Ir", "8h", 0.3297, 0.3297, 0], ["Ir", "8i", 0.3358, 0, 0]], "relaxed_in": "r²SCAN", "starting_structure": "a guess, made by putting other elements into a known structure and scaling its cell"}, "ground_state": {"method": "r²SCAN", "program": "dft", "energy_above_hull_meV_per_atom": 51, "magnetic_order": "none"}, "notes_on_the_results": {"notes": ["The free electrons' plasma energy is 6.84 eV (6.7 across c and 7.0 along c). The mean ε₁ first rises through zero at 7.91 eV, but with an ε₂ of 3.0 that is too damped to count as a plasmon. With such a loss a zero counts only if its width is under a fifth of its energy, and this one's width is 3.53 eV. The mean ε has no plasmon up to 24 eV.", "The mean ε₂ of the transitions between bands is already over 1 at 0.3 eV, the lowest energy that is looked at, so no onset is given.", "The absorption of a small sphere of it in water has no strong, clear peak between 0.5 and 5 eV, but rises to 49 μm² per μm³ by 5 eV. The sphere's plasmon needs ε₁ near −3.5 and a small ε₂."]}, "run_times": {"this_property": ["r²SCAN single point with independent-particle optics (9 atoms, 648 k-points, 167 bands, k·p interpolation between the k-points): 2.5 min on 4 vCPUs (AMD EPYC)."]}}